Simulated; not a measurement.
{"film": "amorphous In–Ga–Zn oxide (In:Ga:Zn = 10:1:1)", "defect": "an oxygen vacancy", "method": "Plane-wave PAW DFT in VASP 6.6.1, with the potentials In_d, Ga_d_GW, Zn, O and H, at 450 eV, in a periodic amorphous cell of about 72 metal atoms, made self-consistent at the one k-point (¼, ¼, ¼). Each run begins with a rough one in PBEsol, which in a charged cell gives a BRMIX warning, as it starts from neutral atoms. Every run is a single point at a structure that r²SCAN relaxed in our DFT code, in a cell that a learned potential had quenched. A defect's structure is a minimum from a search about one site. It needn't be the lowest there, nor its charge the stable one. The cell has one defect for about 100 O, and a uniform background cancels any charge. Its O are matched to the perfect film's by the least movement, which also names any vacant site, and a distance from the defect is from the nearest of that site and its H. r²SCAN and LAK are meta-GGAs, and HSE06 is a screened hybrid. A quadrupole coupling, as NMR sees it, is C_Q = eQV_zz/h, where V_zz is the largest principal value in size of the electric field gradient at the nucleus, with the atoms at rest and no spin. η is that tensor's asymmetry, from 0 to 1, and near 1 the sign of C_Q means little. Q is 2.85783 for ²H, −25.58 for ¹⁷O, 772 for ¹¹⁵In, 107 for ⁷¹Ga and 122 for ⁶⁷Zn, in mb (Pyykkö, Mol. Phys. 116, 1328, 2018), the last good to 8%. The cores are frozen, so their polarisation is left out. The atoms described are any H, any hydroxyl's O, the nearest metal to any H on metal and, where electrons are trapped, the nearby metal or pair of metals whose spheres gain most s electrons in r²SCAN. Beside an H, those must also match the metals that hold the electrons in our DFT code. If that leaves no O or no metal, the most changed one is added, which is that within 4 Å whose 1s level the defect moves most, up or down. In, Ga and Zn count as bonded to O within 2.65, 2.35 and 2.5 Å, and to H within 2.45, 2.2 and 2.25, and H to O within 1.3.", "film's_making": "The film is modelled by 7 cubic, periodic and stoichiometric cells of 177 atoms, with no surface and no hydrogen of their own. A learned potential cooled each from a melt, at 30 K/ps from 1,900 to 700 K, at no pressure. Most compositions were cooled more slowly, but those like this one then tend to crystallise. 1 more of this film's cells was dropped for beginning to crystallise. r²SCAN relaxed the cells to zero pressure, though a cube keeps a shear stress of about 1 GPa, and aged them: it put a vacancy (neutral, and +2) or a proton at each O, or a hydride beside each metal atom, relaxed, undid that and relaxed again, and kept any form that was over 0.04 eV lower with no O–O or metal–metal bond. A wider search can still find lower ones. A sputtered or ALD film isn't made so, and its structure may differ.", "known_errors": "Against PySCF's r²SCAN with all electrons in 11 small molecules, the gradients at In, Ga and Zn were on average 10 to 12% too small with the usual potentials, and 2 to 4% with semicore ones, which free the next s and p shells. With either they were about 4% too small at O, and 3% too large at H. In four cells of amorphous InGaZnO₄, semicore potentials raised In's by 10%, Ga's by 9% and Zn's by 4%. No value here is corrected for that. In five defects' cells with the usual potentials, a cutoff of 600 eV or four k-points moved an element's in r²SCAN by under 1% on average. No larger cell was tried, and no second code has repeated a film.", "lab_check": "Against seven measured couplings of Zn, Ga and O in crystalline oxides and hydroxides, r²SCAN's median miss was 20%, which misses our bar of 15%, LAK's 20% and HSE06's 18%. r²SCAN's were 20 to 26% too small at three Ga, 43% at the one Zn, and up to 17% too large at three O. With semicore potentials, which we tried afterwards, its median miss was 18%. We found none at In or H, or in a film.", "series": "Quadrupole couplings: oxygen vacancies in amorphous In–Ga–Zn oxide (In:Ga:Zn = 10:1:1)", "cell": {"name": "cell 3, site 150", "atoms_with_no_defect": "In60 Ga6 Zn6 O105", "side_Å": 13.24, "film's_density_g/cm³": 6.57}, "charge": "+2", "metals_about_the_vacant_site_in_the_perfect_film": "In2Zn", "atoms_within_4_Å_of_the_defect_or_described_below,_by_their_numbers_in_this_cell,_xyz_in_Å": "the vacant site: 0.00 0.00 0.00; In 13: -1.66 1.32 -0.09; Zn 70: 0.27 -0.19 -2.13; O 118: 0.15 1.96 -1.13; O 82: -1.63 -0.44 -1.68; In 26: 0.34 -2.17 1.36; O 156: 2.29 0.07 -1.67; O 124: -0.02 2.35 1.61; O 153: -2.70 -0.03 1.17; O 78: 1.02 -0.89 2.90; O 163: -1.02 -3.04 -0.25; O 158: 2.61 1.44 1.43; O 110: 0.83 -2.18 -2.35; In 19: 1.53 2.96 0.31; O 74: 1.77 -2.86 0.05; In 21: 0.91 1.14 3.05; O 127: -1.37 -2.56 2.43; O 147: -1.40 0.74 3.50; O 146: -2.68 2.14 -1.81; In 34: 3.84 0.56 -0.19; In 22: -2.36 -2.50 -1.83", "about_this_form": ["The perfect film here is a lower form of the cell, to which the search for this defect led."], "nuclei": [{"nucleus": "¹⁷O of atom 82", "is": "the most changed O within 4 Å", "neighbours_(and_how_many_O_each_metal_has)": "Zn at 1.98 Å (5 O), In at 2.19 Å (5 O), In at 2.24 Å (6 O), In at 2.37 Å (6 O)", "from_the_defect_Å": 2.38, "in_the_perfect_film": "Zn at 2.04 Å (5 O), In at 2.08 Å (5 O), In at 2.09 Å (6 O)", "moved_from_there_Å": 0.76, "in_the_perfect_film_in_r²SCAN": {"C_Q_MHz": 4.89, "η": 0.36}, "C_Q_MHz": {"r²SCAN": 3.66, "LAK": 3.44, "HSE06": 3.82}, "η": {"r²SCAN": 0.83, "LAK": 0.87, "HSE06": 0.82}}, {"nucleus": "¹¹⁵In of atom 26", "is": "the most changed metal within 4 Å", "neighbours": "O at 2.05, 2.05, 2.11, 2.28 and 2.31 Å; nearest metal Zn at 3.06 Å", "from_the_defect_Å": 2.58, "in_the_perfect_film": "O at 2.03, 2.06, 2.09, 2.22 and 2.35 Å; nearest metal Zn at 3.08 Å", "moved_from_there_Å": 0.55, "in_the_perfect_film_in_r²SCAN": {"C_Q_MHz": 230, "η": 0.34}, "C_Q_MHz": {"r²SCAN": 424, "LAK": 417, "HSE06": 450}, "η": {"r²SCAN": 0.8, "LAK": 0.8, "HSE06": 0.8}}], "other_atoms_within_4_Å": {"columns": "the atom (and its neighbours), its distance from the defect in Å, C_Q in MHz in the perfect film in r²SCAN, the same here in r²SCAN, LAK and HSE06, and η here in r²SCAN", "rows": ["In 13 (6 O, was 5 O) 2.13 -281 -214 -211 -228 0.48", "Zn 70 (5 O) 2.16 13.4 19.9 20.5 20.2 0.85", "O 118 (In3Zn, was In3) 2.26 2.57 2.60 2.52 2.71 0.96", "O 156 (In3Zn) 2.83 2.71 1.57 1.45 1.67 0.26", "O 124 (In4) 2.85 -0.78 -1.06 -1.09 1.15 0.90", "O 153 (In2Ga) 2.94 3.92 4.47 4.23 4.60 0.84", "O 78 (In3) 3.20 4.25 5.11 4.71 5.40 0.10", "O 163 (In3Zn) 3.22 2.61 2.63 2.40 2.84 0.36", "O 158 (In4) 3.30 2.10 2.53 2.33 2.68 0.19", "O 110 (In2Zn2) 3.31 1.32 1.64 1.54 1.73 0.10", "In 19 (6 O) 3.35 -72 148 146 155 0.72", "O 74 (In3) 3.36 -2.87 -3.45 -3.37 -3.52 0.14", "In 21 (6 O) 3.38 -255 -272 -269 -284 0.67", "O 127 (In3Zn) 3.79 1.93 2.38 2.17 2.45 0.13", "O 147 (In4) 3.84 1.75 2.15 2.07 2.22 0.40", "O 146 (In4, was In3) 3.87 4.70 3.82 3.51 4.09 0.64", "In 34 (6 O) 3.89 255 229 225 242 0.28", "In 22 (5 O, was 6 O) 3.89 -124 157 156 164 0.56"]}, "run_times": ["r²SCAN ground state, with core levels and field gradients, in VASP, 2 runs (176 to 177 atoms): 668 to 779 s each on 16 vCPUs (AMD EPYC, Intel Xeon).", "LAK ground state, with core levels and field gradients, in VASP (176 atoms): 1,065 s on 16 vCPUs (AMD EPYC).", "HSE06 ground state, with core levels and field gradients, in VASP (176 atoms): 3,079 s on 16 vCPUs (AMD EPYC)."]}